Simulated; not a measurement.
{"material": "amorphous SiO₂/largely crystalline HfO₂ with an oxide layer of 75% Ge and 25% Dy", "family": "dipole layers between amorphous silica and largely crystalline hafnia", "design": {"dopant": "Dy", "codopant": "Ge", "share": 75}, "added_cations_1e14_per_cm2": {"Dy": 1.81, "Ge": 5.44}, "method": "Learned potentials made this structure. NEP89 quenched the two films, and PET-MAD relaxed them, and then, with every mass set to 25 u, melted the middle of the stack at 5000 K, held it at 3200 K for 4.5 ps, cooled it to 1400 K in 9 ps and then to 100 K, and relaxed it. r²SCAN in our DFT code at 500 eV (PAW, Γ point, dipole correction) then relaxed it for up to 12 steps, towards 0.12 eV/Å. Atoms tagged 0 stayed where the potentials put them, and those tagged 2 moved as one body. The undoped stacks' and crystalline oxides' values were calculated beforehand in our DFT code, with the same PAW files. A threshold shift is the vacuum step of a blank, which is the same stack with a layer of HfO₂, less this stack's. The learned potential is poor for open 4f shells, so it melted Y in place of Dy, and only the DFT relaxation tells the two apart. There Dy is trivalent, with its 4f electrons held in the core, so their levels are left out of the gap.", "check_against_measurements": "This method missed its check: for six elements, differences between mean shifts were 0.32 V off, where 0.25 was allowed and predicting no change gives 0.44. That supports a large change's direction, and not its size. The other quantities are unchecked. Measured with Dy alone, in other stacks: about −0.25 V from a 1 nm cap, of which an unknown share reached the interface (Van Elshocht et al., Journal of Vacuum Science and Technology B 27, 209, 2009). No measured shift was compared for Ge.", "limits": "There is no silicon channel, gate metal or fixed charge, and the layer was put at the interface by hand. The potentials have no explicit long-range electrostatics. PET-MAD's energies favour large dipoles more than r²SCAN's do, so it probably exaggerates differences between layers. The slab's free faces can set its gap. The melt's height is fixed by an assumed volume for each oxide, which the added thickness mostly repeats.", "note": "This is one small glass. Its step scatters from glass to glass by 0.6 to 1.2 V, depending on the layer, so only the mean of many is a prediction. A state's shares are as our DFT code divides it among the atoms, and another division would give other shares.", "caution": "Some of these results are doubtful; see the notes after them.", "zero_of_the_shifts": "The blank only adds HfO₂ to HfO₂, which should shift nothing, yet its vacuum step lies 0.26 ± 0.05 V from that of the stack with no layer, for an unknown cause. So the zero of these shifts is unsure by about that much, and those from the blank were mostly more negative than the measured ones. This layer's mean shift is negative from the blank and positive from the stack with no layer, so the calculation doesn't show which way it moves a threshold.", "threshold_shift_of_all_cells_V": {"mean": -0.14, "standard_error": 0.072, "cells": 127, "mean_from_the_stack_with_no_layer": 0.128}, "r2SCAN": {"vacuum_step_hafnia_less_silica_eV": -0.197, "slab_gap_eV": 3.361, "highest_filled_state_shares": {"O": 0.95, "Si": 0.02, "Hf": 0.02, "Ge": 0.01, "Dy": 0.0}, "lowest_empty_state_shares": {"O": 0.6, "Si": 0.14, "Hf": 0.01, "Ge": 0.25, "Dy": 0.01}, "threshold_shift_V": -1.093, "largest_force_left_eV_per_angstrom": 0.111, "dopants": {"Dy": {"effective_coordination_number": 5.62, "oxygen_bond_angstrom": 2.308, "share_of_its_oxygens_on_Si": 0.36, "share_of_its_oxygens_on_Hf": 0.64}, "Ge": {"effective_coordination_number": 4.22, "oxygen_bond_angstrom": 1.779, "share_of_its_oxygens_on_Si": 0.36, "share_of_its_oxygens_on_Hf": 0.45}}, "Si_O_Si_bridges": 42, "oxygens_on_one_Si": 12, "O_O_bonds": 0}, "structure_from_the_learned_potentials": {"cell_angstrom": [10.5, 10.5, 29.0], "elements": "O O O Si O Si Si Si Si O O O Si O O Si O O Si O Si O O Si O Si O Si O Si O O O O O Si O O Si O Si O O O O O O Si O O O O O O O Si O Si Si Si Si O Si O O O O O Si O O O O Hf O Hf Hf O O O O O O O O O Hf Hf O O O Hf O Hf O O O O Hf O Hf O O O Hf O Hf Hf O O O O Hf Hf Hf O Hf Hf O Hf O O O Hf Hf Hf O O O Hf O Hf O O O O O O O O Hf O O O O Ge O O Ge O O O Ge Ge Dy O O O Ge Dy O O O Ge O O O", "tags": "10100111100101111100001100001000111111010101001000010001111010110101010022122122122221112121112222212211211121221221111211112212122111212111122211111111111111111111111", "positions_angstrom": [[2.452, 4.966, 10.374], [8.64, 5.703, 7.499], [1.999, 9.71, 8.99], [5.654, 4.928, 6.689], [6.681, 10.021, 8.799], [6.004, 0.936, 9.021], [2.249, 4.737, 11.979], [0.608, 7.333, 11.813], [1.399, 4.674, 9.166], [6.353, 4.644, 8.136], [8.553, 8.902, 7.381], [1.23, 3.468, 12.183], [1.719, 0.686, 8.48], [5.809, 2.11, 14.143], [9.685, 6.859, 11.247], [5.96, 1.127, 15.495], [4.612, 0.63, 9.728], [9.778, 1.787, 11.242], [2.967, 1.622, 5.911], [2.766, 3.223, 5.6], [8.082, 9.222, 8.878], [2.188, 3.916, 7.969], [7.833, 7.817, 9.686], [10.348, 3.296, 11.348], [8.873, 7.211, 5.352], [7.969, 4.474, 8.346], [9.904, 9.843, 5.34], [2.728, 4.519, 6.554], [9.168, 4.133, 12.14], [0.227, 0.651, 5.881], [0.451, 7.987, 6.722], [4.494, 1.259, 5.418], [6.494, 3.724, 12.152], [7.163, 1.076, 12.23], [8.092, 4.464, 9.927], [2.589, 8.292, 9.405], [2.162, 1.496, 9.953], [4.468, 2.025, 11.798], [8.563, 2.838, 5.958], [1.708, 3.204, 18.206], [8.208, 5.837, 5.928], [7.109, 1.853, 9.803], [2.876, 1.287, 7.505], [3.174, 10.23, 11.745], [8.455, 3.114, 7.572], [5.592, 3.574, 5.824], [1.409, 6.078, 12.506], [9.53, 8.482, 6.168], [0.432, 0.506, 7.497], [6.58, 5.996, 5.881], [1.726, 0.815, 5.219], [1.486, 7.838, 10.562], [4.114, 5.325, 6.815], [0.811, 6.047, 8.508], [7.326, 1.817, 5.543], [8.162, 7.42, 11.22], [5.617, 9.271, 12.213], [3.518, 1.046, 10.834], [4.124, 8.888, 11.764], [1.43, 6.865, 7.256], [5.935, 2.171, 12.549], [1.761, 5.754, 6.105], [7.749, 4.541, 11.489], [0.176, 3.834, 9.831], [8.563, 4.352, 5.272], [3.659, 7.682, 12.763], [5.712, 1.647, 7.656], [4.001, 8.292, 10.216], [5.797, 2.002, 6.086], [8.959, 10.169, 9.91], [2.737, 7.598, 7.886], [9.898, 2.016, 5.577], [8.211, 3.111, 21.968], [9.685, 10.11, 23.352], [1.616, 8.255, 20.106], [9.686, 3.11, 23.352], [1.847, 8.36, 22.249], [6.836, 8.33, 20.174], [0.48, 4.858, 23.72], [2.96, 6.61, 21.965], [8.014, 8.571, 12.286], [5.681, 6.612, 21.771], [8.539, 1.362, 23.781], [3.288, 4.86, 23.779], [8.209, 6.614, 21.969], [0.44, 8.206, 13.216], [5.457, 3.318, 19.593], [2.421, 7.038, 14.382], [0.48, 8.361, 23.723], [9.595, 4.653, 19.839], [5.68, 10.111, 21.771], [5.35, 10.248, 19.672], [6.824, 3.154, 18.168], [10.46, 6.513, 19.718], [0.434, 3.11, 21.764], [5.729, 1.36, 23.728], [2.963, 3.111, 21.964], [8.54, 8.363, 23.781], [4.434, 3.109, 23.355], [4.332, 1.522, 19.551], [7.098, 1.362, 22.256], [3.287, 1.361, 23.778], [7.343, 1.319, 16.276], [2.693, 8.665, 15.563], [7.099, 4.861, 22.255], [4.252, 5.06, 19.885], [5.399, 6.737, 19.648], [0.128, 10.096, 19.618], [0.431, 10.109, 21.766], [3.826, 9.847, 18.093], [0.432, 6.611, 21.766], [8.541, 4.863, 23.78], [8.001, 8.435, 18.541], [7.096, 8.362, 22.258], [1.85, 4.859, 22.249], [4.679, 1.391, 16.427], [2.716, 4.976, 18.499], [3.283, 1.746, 17.792], [1.909, 1.01, 16.584], [4.431, 10.11, 23.356], [8.838, 6.6, 18.402], [9.183, 10.051, 18.06], [3.527, 6.984, 18.131], [8.291, 4.558, 18.268], [1.848, 1.361, 22.248], [9.685, 6.611, 23.352], [1.592, 5.009, 20.144], [5.729, 4.86, 23.725], [1.545, 1.188, 19.999], [4.432, 6.609, 23.355], [5.684, 3.11, 21.77], [7.967, 1.28, 18.226], [6.607, 10.009, 18.155], [9.079, 4.94, 16.429], [3.287, 8.36, 23.777], [9.547, 8.378, 19.983], [0.48, 1.361, 23.72], [6.805, 1.338, 20.056], [1.169, 5.849, 15.271], [1.304, 9.173, 17.924], [0.244, 2.854, 19.6], [2.959, 10.111, 21.965], [8.208, 10.112, 21.968], [5.728, 8.36, 23.73], [9.358, 2.834, 18.069], [10.351, 6.082, 16.392], [3.574, 4.772, 12.828], [4.152, 3.611, 17.933], [2.878, 8.51, 18.86], [6.259, 7.275, 17.851], [4.281, 8.441, 20.088], [0.304, 10.068, 15.161], [8.275, 1.015, 10.838], [9.784, 8.823, 14.561], [5.264, 6.015, 13.305], [0.885, 6.128, 17.89], [9.634, 7.631, 15.846], [7.248, 6.099, 11.753], [6.797, 9.096, 13.615], [5.002, 8.203, 16.259], [6.808, 5.022, 19.964], [6.32, 7.58, 14.402], [8.285, 9.664, 14.45], [1.587, 9.876, 16.305], [5.772, 10.054, 14.897], [9.503, 1.231, 19.9], [4.104, 6.406, 15.133]]}, "structure_after_r2SCAN": {"cell_angstrom": [10.5, 10.5, 29.0], "elements": "O O O Si O Si Si Si Si O O O Si O O Si O O Si O Si O O Si O Si O Si O Si O O O O O Si O O Si O Si O O O O O O Si O O O O O O O Si O Si Si Si Si O Si O O O O O Si O O O O Hf O Hf Hf O O O O O O O O O Hf Hf O O O Hf O Hf O O O O Hf O Hf O O O Hf O Hf Hf O O O O Hf Hf Hf O Hf Hf O Hf O O O Hf Hf Hf O O O Hf O Hf O O O O O O O O Hf O O O O Ge O O Ge O O O Ge Ge Dy O O O Ge Dy O O O Ge O O O", "tags": "10100111100101111100001100001000111111010101001000010001111010110101010022122122122221112121112222212211211121221221111211112212122111212111122211111111111111111111111", "positions_angstrom": [[2.507, 4.944, 10.347], [8.64, 5.703, 7.499], [2.031, 9.718, 8.946], [5.654, 4.928, 6.689], [6.681, 10.021, 8.799], [6.018, 0.939, 9.017], [2.295, 4.773, 11.96], [0.634, 7.363, 11.693], [1.418, 4.681, 9.173], [6.353, 4.644, 8.136], [8.553, 8.902, 7.381], [1.269, 3.511, 12.184], [1.719, 0.686, 8.48], [5.714, 2.32, 14.023], [9.736, 6.839, 11.112], [5.974, 1.3, 15.318], [4.613, 0.647, 9.695], [9.796, 1.801, 11.233], [2.967, 1.622, 5.911], [2.766, 3.223, 5.6], [8.082, 9.222, 8.878], [2.188, 3.916, 7.969], [7.824, 7.812, 9.656], [10.382, 3.307, 11.367], [8.873, 7.211, 5.352], [7.969, 4.474, 8.346], [9.904, 9.843, 5.34], [2.728, 4.519, 6.554], [9.187, 4.143, 12.134], [0.227, 0.651, 5.881], [0.451, 7.987, 6.722], [4.494, 1.259, 5.418], [6.487, 3.786, 12.037], [7.138, 1.165, 12.188], [8.134, 4.481, 9.91], [2.647, 8.318, 9.361], [2.143, 1.489, 9.942], [4.437, 2.102, 11.702], [8.563, 2.838, 5.958], [1.707, 3.472, 17.758], [8.208, 5.837, 5.928], [7.135, 1.868, 9.762], [2.876, 1.287, 7.505], [3.242, 10.225, 11.703], [8.455, 3.114, 7.572], [5.592, 3.574, 5.824], [1.459, 6.141, 12.39], [9.53, 8.482, 6.168], [0.432, 0.506, 7.497], [6.58, 5.996, 5.881], [1.726, 0.815, 5.219], [1.55, 7.847, 10.475], [4.114, 5.325, 6.815], [0.811, 6.047, 8.508], [7.326, 1.817, 5.543], [8.221, 7.414, 11.174], [5.749, 9.362, 11.998], [3.519, 1.059, 10.798], [4.249, 8.918, 11.644], [1.43, 6.865, 7.256], [5.902, 2.267, 12.447], [1.761, 5.754, 6.105], [7.787, 4.573, 11.465], [0.201, 3.845, 9.844], [8.563, 4.352, 5.272], [3.848, 7.683, 12.623], [5.712, 1.647, 7.656], [4.083, 8.342, 10.102], [5.797, 2.002, 6.086], [8.958, 10.181, 9.9], [2.737, 7.598, 7.886], [9.898, 2.016, 5.577], [8.332, 3.328, 21.537], [9.806, 10.327, 22.921], [1.675, 8.479, 19.695], [9.808, 3.327, 22.921], [1.968, 8.577, 21.818], [6.931, 8.561, 19.743], [0.602, 5.075, 23.289], [3.082, 6.827, 21.534], [8.136, 8.566, 12.242], [5.802, 6.829, 21.34], [8.66, 1.578, 23.35], [3.409, 5.077, 23.348], [8.33, 6.83, 21.537], [0.468, 8.324, 13.001], [5.493, 3.534, 19.182], [2.518, 7.146, 14.192], [0.601, 8.578, 23.292], [9.658, 4.865, 19.44], [5.801, 10.327, 21.34], [5.448, 10.444, 19.253], [6.859, 3.374, 17.769], [10.518, 6.725, 19.334], [0.555, 3.326, 21.333], [5.85, 1.577, 23.296], [3.084, 3.327, 21.533], [8.661, 8.579, 23.35], [4.555, 3.326, 22.924], [4.433, 1.73, 19.252], [7.219, 1.578, 21.825], [3.408, 1.578, 23.347], [7.443, 1.534, 15.906], [2.765, 8.864, 15.205], [7.22, 5.078, 21.823], [4.324, 5.287, 19.451], [5.48, 6.946, 19.263], [0.205, 10.306, 19.188], [0.552, 10.326, 21.334], [3.86, 10.075, 17.747], [0.553, 6.828, 21.335], [8.662, 5.08, 23.349], [8.086, 8.635, 18.102], [7.217, 8.579, 21.827], [1.971, 5.076, 21.818], [4.792, 1.533, 16.35], [2.777, 5.21, 18.066], [3.217, 1.93, 17.573], [2.084, 1.237, 16.102], [4.552, 10.327, 22.924], [8.918, 6.795, 17.992], [9.248, 10.287, 17.656], [3.573, 7.226, 17.725], [8.316, 4.771, 17.892], [1.97, 1.578, 21.817], [9.806, 6.828, 22.921], [1.681, 5.232, 19.716], [5.85, 5.077, 23.294], [1.696, 1.392, 19.4], [4.553, 6.826, 22.924], [5.805, 3.326, 21.339], [8.056, 1.499, 17.827], [6.63, 10.124, 17.666], [9.036, 5.17, 16.018], [3.408, 8.577, 23.346], [9.619, 8.598, 19.544], [0.601, 1.578, 23.289], [6.931, 1.479, 19.612], [1.137, 6.048, 14.978], [1.368, 9.413, 17.505], [0.299, 3.097, 19.176], [3.08, 10.328, 21.534], [8.33, 10.328, 21.537], [5.849, 8.577, 23.299], [9.4, 3.059, 17.664], [10.313, 6.319, 16.078], [3.604, 4.871, 12.83], [4.15, 3.772, 17.578], [2.935, 8.729, 18.48], [6.346, 7.411, 17.476], [4.357, 8.644, 19.694], [0.376, 10.296, 14.764], [8.285, 1.045, 10.823], [9.81, 9.044, 14.266], [5.37, 6.018, 13.377], [0.924, 6.364, 17.515], [9.623, 7.899, 15.588], [7.31, 6.126, 11.739], [6.847, 9.255, 13.458], [5.045, 8.479, 16.056], [6.89, 5.236, 19.562], [6.348, 7.76, 14.264], [8.326, 9.932, 14.204], [1.675, 10.113, 15.889], [5.787, 10.254, 14.656], [9.628, 1.459, 19.517], [4.142, 6.528, 15.062]]}, "notes_on_the_results": {"known_limit": "Where our DFT code holds a lanthanide's 4f shell in the core, it uses pslibrary's PAW files with an added f projector. That projector was set by agreement with VASP, so a repeat in VASP isn't wholly independent. "}, "run_times": ["melt and quench of 2 cells with the learned potential PET-MAD, 64 runs (167 atoms): 2,056 to 4,812 s each on 4 vCPUs (AMD EPYC, Intel Xeon).", "r²SCAN relaxation in our DFT code, 127 runs (167 atoms): 103 to 2,742 s each on 16 vCPUs (AMD EPYC, Intel Xeon).", "HSE06 single point in our DFT code, 4 runs (167 atoms): 572 to 2,752 s each on 16 vCPUs (AMD EPYC, Intel Xeon)."]}